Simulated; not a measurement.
{"formula": "FePd3Pt2", "space_group": "P2_1/m", "property": "Bader charges", "method": {"name": "r²SCAN, with Bader's analysis of the density", "program": "our DFT code", "known_error": "In our tests on over 100 crystals, our DFT code's and VASP's mean charges of an element differed by 0.01 e in the median, and by about 0.3 e at most, in perchlorates, where our DFT code's match a calculation with all the electrons."}, "notes": ["Sites are numbered by element in the order of the structure's list, and are given only where an element's atoms differ by 0.05 e or more.", "A Bader charge is not an oxidation state: in a salt it's usually smaller, and in an alloy it also counts how the atoms share the space.", "Our own script averages the atoms' charges, and gives any maximum of the density on a bond between two like atoms of a non-metal or metalloid to those atoms.", "Electrons between the atoms, as in an electride, count as an atom's unless the density has a maximum there.", "The values leave out spin–orbit coupling.", "The remaining notes are on the crystal's structure and ground state.", "r²SCAN puts the magnetic metals Cr, Fe and Co too low in energy beside many of their compounds, so one that has been made can seem unstable, most of all where that element is among its competing phases.", "r²SCAN can give a metal moments that are too large, or that the real one lacks, and can choose the wrong order."], "values": {"mean_charges_e": {"Fe": 0.87, "Pd": -0.05, "Pt": -0.35}, "charges_of_unlike_sites_e": {"Pd1": -0.12, "Pd2": 0.05, "Pd3": -0.09}, "mean_basin_volumes_Å3": {"Fe": 10.2, "Pd": 14.8, "Pt": 16.8}}, "structure": {"cell": {"a": 7.701, "b": 2.754, "c": 8.319, "beta": 89.96}, "sites": [["Fe", "2e", 0.1271, 0.25, 0.2485], ["Pd", "2e", 0.1184, 0.25, 0.916], ["Pd", "2e", 0.6262, 0.25, 0.2509], ["Pd", "2e", 0.6347, 0.25, 0.5845], ["Pt", "2e", 0.1153, 0.25, 0.589], ["Pt", "2e", 0.6325, 0.25, 0.9109]], "relaxed_in": "r²SCAN", "starting_structure": "a calculated one from the Alexandria database"}, "ground_state": {"method": "r²SCAN", "program": "our DFT code", "energy_above_hull_meV_per_atom": 28, "magnetic_order": "ferromagnetic"}, "notes_on_the_results": {"notes": ["The remaining notes are on the crystal's structure and ground state.", "The crystal lies 28 meV per atom above another structure of this formula, one built by analogy with a form of Pd₃Pt₂Sb, in space group Cmmm."]}, "run_times": {"this_property": ["Our DFT code, r²SCAN single point with Bader charges (12 atoms, 480 k-points, spin-polarised): 91 s on 16 vCPUs (Intel Xeon)."]}}